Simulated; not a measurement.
{"formula": "Cr5RuRh6", "space_group": "Immm", "property": "plasma frequency and Fermi velocity", "method": {"name": "r²SCAN", "program": "The DFT code and BoltzTraP2 26.3.1", "known_error": "In our tests on 28 metals, its plasma frequencies missed the measured ones by 13% in the median and were mostly too high, most of all in the magnets Fe and FeSn, at 1.7 and 2.6 times the measured."}, "notes": ["BoltzTraP2 interpolated the bands from 14472 irreducible k-points. The sums over the Fermi surface are at 300 K, without spin–orbit coupling. The plasma frequency is Drude's, unscreened. All electrons are taken to have one mean free path λ, which isn't calculated. Correlations that make electrons heavier are left out.", "These are the figures of the magnetic order that is given, and can change much with that order.", "The remaining notes are on the crystal's structure and ground state.", "r²SCAN puts the magnetic metals Cr, Fe and Co too low in energy beside many of their compounds, so one that has been made can seem unstable, most of all where that element is among its competing phases.", "r²SCAN can give a metal moments that are too large, or that the real one lacks, and can choose the wrong order.", "r²SCAN's large moments on Cr made several metals' volumes over 5% too large in our tests."], "caution": "The crystal's structure or ground state is in some doubt; see the notes after the results.", "values": {"plasma_frequency_eV": 3.94, "rms_fermi_velocity_1e5_m_per_s": 2.92, "resistivity_times_mean_free_path_1e-16_ohm_m2": 10.9, "lowest_plasma_frequency_eV": 3.75, "highest_plasma_frequency_eV": 4.21, "resistivity_times_mean_free_path_along_best_axis_1e-16_ohm_m2": 9.28, "resistivity_times_mean_free_path_along_worst_axis_1e-16_ohm_m2": 12.0}, "structure": {"cell": {"a": 3.816, "b": 7.455, "c": 11.449}, "sites": [["Cr", "2a", 0, 0, 0], ["Cr", "4i", 0, 0, 0.3377], ["Cr", "4j", 0.5, 0, 0.1673], ["Ru", "2d", 0.5, 0, 0.5], ["Rh", "4h", 0, 0.2522, 0.5], ["Rh", "8l", 0, 0.2488, 0.1668]], "relaxed_in": "r²SCAN", "starting_structure": "a calculated one from the Alexandria database"}, "ground_state": {"method": "r²SCAN", "program": "dft", "energy_above_hull_meV_per_atom": 10, "magnetic_order": "antiferromagnetic"}, "notes_on_the_results": {"notes": ["The plasma frequency is 4.21 eV along a, 3.83 along c and 3.75 along b, with a root mean square of 3.94. On their own k-mesh, these sums have 0.94 states per eV and atom at the Fermi level.", "The resistivity times λ is 9.28 × 10⁻¹⁶ Ω m² along a, 11.8 along c and 12.0 along b, with a harmonic mean of 10.9.", "The remaining notes are on the crystal's structure and ground state.", "The ground state leaves out spin–orbit coupling, which is strong on Ru, and can change or remove the moments, and with them the order and any gap."]}, "run_times": {"this_property": ["r²SCAN single point with band energies, 114 runs (24 atoms, 270 k-points, spin-polarised): from 44 s (bands at 50 k-points) to 2.8 min (bands at 227 k-points) on 16 vCPUs, summing to 3.2 h.", "BoltzTraP2, band interpolation and Boltzmann transport, 5 runs (24 atoms, 42 bands): from 6 s (50 irreducible k-points) to 42 s (1,998 irreducible k-points) on 4 vCPUs (AMD EPYC), summing to 74 s.", "BoltzTraP2, band interpolation and Boltzmann transport, 2 runs (24 atoms, 42 bands): 1.8 min (5,229 irreducible k-points) and 14 min (14,472 irreducible k-points) on 32 vCPUs (Intel Xeon).", "Together these used 59 vCPU-hours."]}}